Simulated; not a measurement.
{"formula": "AgBiOS", "space_group": "P4/nmm", "property": "relaxed structure and formation energy", "method": {"name": "r²SCAN", "program": "dft", "known_error": "On compounds other than oxides and halides in our tests, it missed measured formation enthalpies by 0.06 eV per atom and volumes by 1.6% on average. Its competing phases and elements may have used one too. Put on one zero, their energies agreed within 0.13 meV per atom in nine of ten, but about one magnetic run in fifty ended in another state."}, "notes": ["The values with spin–orbit coupling rest on a further run, with no atom moved. All the others leave it out. In our tests on four compounds of Pb, formation energies lay 0.12 eV per atom below measured enthalpies on average without the coupling, and 0.03 below with it.", "The hull is built from a list of measured and predicted phases of these elements, in the same method. Most of those were relaxed by a learned potential and then loosely by DFT, which in a few left the potential's cell as it was.", "In our tests the cohesive energies of 22 transition metals missed by 0.4 eV per atom on average, and a compound carries its elements' errors in proportion.", "Without spin–orbit coupling, which lowers free atoms of Tl, Pb, Bi and Po, the cohesive energy is too high.", "r²SCAN puts Cu's and Ag's filled d levels too high, so such a compound's gap is typically 0.6 to 1.1 eV too narrow, and can close.", "With spin–orbit coupling a gap in r²SCAN is usually too narrow, so it needn't be nearer the real one than the gap without."], "caution": "Some of these results are doubtful; see the notes after them.", "values": {"formation_energy_eV_per_atom": -0.708, "energy_above_hull_meV_per_atom": 11, "cohesive_energy_eV_per_atom": 3.44, "band_gap_eV": 0.9, "gap_is_direct": false, "least_direct_gap_eV": 1.18, "density_g_per_cm3": 8.48, "volume_Å3_per_atom": 17.86, "magnetic_order": "none", "formation_energy_with_spin_orbit_eV_per_atom": -0.594, "band_gap_with_spin_orbit_eV": 0.68, "least_direct_gap_with_spin_orbit_eV": 0.95, "dimensions_of_bonding": 3, "is_polar": false, "nearest_neighbours_Å": {"Bi–O": 2.33, "Ag–S": 2.69}, "neighbours": {"Ag": "4 S at 2.69 Å and 4 Ag at 2.79 Å [AgS₄ tetrahedron, angles 94 to 118°]", "Bi": "4 O at 2.33 Å and 4 S at 3.18 Å", "O": "4 Bi at 2.33 Å", "S": "4 Ag at 2.69 Å and 4 Bi at 3.18 Å"}, "shortest_distances_of_other_pairs_Å": {"Bi–Bi": 3.74, "Ag–Bi": 3.89}, "lowest_mixture_of_other_formulas": [{"formula": "Bi2OS2", "space_group": "P4/nmm", "share_of_atoms": 0.368, "formation_energy_eV_per_atom": -0.743, "structure_is_from": "the Materials Project"}, {"formula": "Bi2O2(SO4)", "space_group": "C2/c", "share_of_atoms": 0.265, "formation_energy_eV_per_atom": -1.479, "structure_is_from": "OQMD"}, {"formula": "Ag", "share_of_atoms": 0.235}, {"formula": "AgBi3S5", "space_group": "C2/m", "share_of_atoms": 0.132, "formation_energy_eV_per_atom": -0.383, "structure_is_from": "the Materials Project"}], "energy_above_that_mixture_meV_per_atom": 7}, "measured": ["Measured: band gap 1.5 eV (tetragonal ZrSiCuAs type, powder, diffuse reflectance UV-Vis)."], "structure": {"origin_choice": 2, "cell": {"a": 3.941, "c": 9.201}, "sites": [["Ag", "2a", 0.75, 0.25, 0], ["Bi", "2c", 0.25, 0.25, 0.3648], ["O", "2b", 0.75, 0.25, 0.5], ["S", "2c", 0.25, 0.25, 0.8015]], "relaxed_in": "r²SCAN", "before_relaxation": {"source": "a calculated one, made by putting other elements into a structure from the Materials Project or the Crystallography Open Database and relaxing it with the learned potential PET-OMat", "space_group": "P4/nmm", "origin_choice": 2, "cell": {"a": 3.984, "c": 9.202}, "sites": [["Ag", "2a", 0.75, 0.25, 0], ["Bi", "2c", 0.25, 0.25, 0.3637], ["O", "2b", 0.75, 0.25, 0.5], ["S", "2c", 0.25, 0.25, 0.803]]}}, "notes_on_the_results": {"notes": ["A learned potential took the relaxation's first steps, and DFT finished it. Its relaxation looked for no distortion of lower symmetry, except any that an order of spins or orbitals brings. A separate calculation of its harmonic phonons, in the same method, gave an imaginary mode. That may mean that the crystal would distort at 0 K. These values are for the structure as given.", "Through its 4 S, Ag shares edges with 4 Ag and 4 Bi, and corners with 4 Ag (Ag–S–Ag 94°) and 8 Bi. Through its 4 O and 4 S, Bi shares faces with 4 Bi, edges with 4 Ag and 4 Bi, and corners with 8 Ag and 4 Bi.", "The strongest bonds, judged by their lengths, form layers, but the longer bonds between those, of which the shortest is Bi–S at 3.18 Å, add up to enough for the network to count as three-dimensional.", "The formation energy is relative to fcc Ag, rhombohedral Bi, O₂ molecules and orthorhombic S₈.", "The crystal lies 11 meV per atom above another structure of this formula, one from our own calculations in space group Pcca. That structure has a formation energy of −0.719 eV per atom and 18.1 Å³ per atom, and is listed with 16 atoms in its primitive cell. On its own mesh of k-points, that structure's gap is 1.6 eV in r²SCAN.", "No moments survive from a start with parallel spins.", "The band gap is indirect, from a point near k = (0.19, 0.19, 0) to Z. The least direct gap lies at Z. Here k is in the reciprocal axes of the conventional cell."]}, "run_times": {"relaxation_and_ground_state": ["The learned potential PET-MAD, first guess at the structure, which DFT may not use (8 atoms): 11 s on 4 vCPUs (AMD EPYC).", "r²SCAN single point, 2 runs (8 atoms): 7 s (100 k-points) and 9 s (64 k-points, spin-polarised) on 4 vCPUs (AMD EPYC).", "r²SCAN relaxation, 2 runs (8 atoms): 11 s (64 k-points, 6 steps) and 23 s (256 k-points, 5 steps) on 4 vCPUs (AMD EPYC).", "r²SCAN single point with band energies, 3 runs (8 atoms, 192 k-points): from 9 s (bands at 5 k-points) to 18 s (bands at 104 k-points) on 4 vCPUs (AMD EPYC), summing to 38 s.", "r²SCAN+SOC single point with band energies (8 atoms, 100 k-points, bands at 12 k-points): 14 s on 4 vCPUs (AMD EPYC).", "r²SCAN+SOC single point with band energies (8 atoms, 100 k-points, with a search for the band edges over many further k-points): 8 s on 16 vCPUs (AMD EPYC).", "Together these used 9.7 vCPU-minutes."]}}